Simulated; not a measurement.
{"material": "amorphous Nb₀.₆La₀.₄O₂.₁ on GaN", "family": "amorphous insulators on GaN and silicon carbide", "design": {"channel": "GaN", "host": "Nb", "guest": "La", "share": 0.4, "nitrogen": 0}, "what": "one cell of amorphous Nb₀.₆La₀.₄O₂.₁", "formula": "La12Nb18O63", "method": "Quenched from the melt with the learned potential PET-MAD, which also gave the vibrations, and relaxed with its cell in r²SCAN (our DFT code). The gap with vibrations is from one snapshot, so its difference from the gap at rest is noisy. A gap is at Γ. It passes over one filled level for every 20 anions, and up to as many empty ones that are spread over fewer than ten atoms. The number of empty levels that are passed over is 0 in r²SCAN, 0 in HSE06, and in dielectric-dependent PBE0 0 at rest and 1 in the snapshot. So those four gaps may not all end on the same level. With no empty level passed over in each, and the same filled ones, the gaps would be 3.50, 4.54, 5.02 and 4.75 eV. Our DFT code is version 0.2.0, and VASP is version 6.6.1, in our patched build r10. PET-MAD gives forces in two ways, as the gradient of its energy and by a quicker direct prediction, which needn't agree with it. This cell was quenched with the gradient, and the glasses in the method's own check against measurements with the direct forces. The optical permittivity is from r²SCAN in VASP.", "check_against_measurements": {"summary": "Barriers for holes were compared with 18 photoemission values from three groups, mostly of simple oxides on GaN. A change of insulator within one group's values was 0.63 eV off, against 1.03 eV for predicting no change, but among the metal oxides alone it was hardly better than predicting no change. Barriers for electrons failed the same check (1.6 eV off, no better than no change), and oxynitrides, the interface's own dipole and the other properties are unchecked.", "properties": {"barrier for holes": {"bar": "missed, with an error in a change of 0.63 eV, where 0.5 was allowed and predicting no change gives 1.03", "least_change_taken_as_resolved": "0.65 eV"}}, "failed": {"barrier for electrons": "an error in a change of 1.63 eV, against a bar of 0.50 and 1.60 for predicting no change"}}, "known_limit": "Against 12 measured cases on GaN and SiC, ten of this method's conduction edges were within about 0.8 eV, as often high as low. MgO's was about 3 eV too low, and that of an oxide of Al and Ti 1.5 eV too high. So a change in the barrier for electrons between insulators was no better than predicting none.", "caveats": ["By our own rule, a cell is partly crystallised if its cations' strongest Bragg peak is over half a perfect crystal's. Glassy ones have 0.15 to 0.4 of it, and some lie between.", "The hybrid's gaps of these glasses can miss those of real films by about 2 eV either way. Silica's is 9.9 eV against a measured 8.9 (Afanas'ev and Stesmans, 2000), and MgO's barriers on GaN are 2.3 eV for holes and 0.1 for electrons, against a measured 1.2 and 2.8 (Supardan and colleagues, 2019)."], "quench_ps": 14.1, "partly_crystallised": false, "density_g_cm3": 5.352, "optical_permittivity_zz": 4.582, "gap_ev": {"r2scan": 3.5, "hse06": 4.537, "dielectric_dependent_pbe0": 5.017, "dielectric_dependent_pbe0_with_vibrations": 4.854}, "cations": {"La": {"anions_around": 8.25, "median_bond_angstrom": 2.527}, "Nb": {"anions_around": 5.833, "median_bond_angstrom": 1.966}}, "largest_force_left_ev_angstrom": 0.037, "structure_from_learned_potential": {"lattice_angstrom": [[11.086, 0.0, 0.0], [0.0, 11.086, 0.0], [0.0, 0.0, 11.086]], "sites_fractional": [["O", 0.2997, 0.0698, 0.0383], ["La", 0.5564, 0.7516, 0.1037], ["O", 0.1223, 0.1265, 0.2058], ["Nb", 0.2786, 0.8478, 0.4961], ["O", 0.1479, 0.9511, 0.5693], ["O", 0.9705, 0.5044, 0.0202], ["O", 0.8237, 0.106, 0.2751], ["Nb", 0.2492, 0.5585, 0.6818], ["La", 0.0051, 0.6184, 0.3694], ["Nb", 0.7238, 0.0039, 0.3673], ["O", 0.0271, 0.7717, 0.9366], ["O", 0.3864, 0.4196, 0.2686], ["O", 0.8723, 0.6274, 0.8142], ["La", 0.4419, 0.2501, 0.4205], ["O", 0.2417, 0.438, 0.5578], ["O", 0.3137, 0.6545, 0.8261], ["O", 0.9225, 0.3764, 0.7877], ["Nb", 0.4797, 0.0427, 0.0471], ["O", 0.3653, 0.1376, 0.6634], ["Nb", 0.5803, 0.4977, 0.6171], ["O", 0.0898, 0.5508, 0.7403], ["O", 0.987, 0.4257, 0.5488], ["O", 0.7444, 0.1272, 0.8938], ["O", 0.6754, 0.868, 0.4748], ["O", 0.1753, 0.6192, 0.2238], ["Nb", 0.6923, 0.5148, 0.3239], ["O", 0.1845, 0.3925, 0.0893], ["O", 0.5371, 0.6631, 0.9083], ["Nb", 0.4351, 0.5318, 0.8715], ["O", 0.7582, 0.1994, 0.6692], ["La", 0.0385, 0.0324, 0.3989], ["La", 0.5598, 0.1996, 0.7619], ["Nb", 0.2775, 0.0657, 0.214], ["O", 0.5223, 0.9189, 0.945], ["O", 0.657, 0.6811, 0.6531], ["O", 0.951, 0.7048, 0.1709], ["O", 0.1394, 0.7897, 0.3716], ["Nb", 0.8061, 0.0363, 0.695], ["O", 0.6326, 0.3504, 0.334], ["La", 0.7979, 0.2738, 0.4772], ["O", 0.7767, 0.6618, 0.3853], ["O", 0.8485, 0.8642, 0.6377], ["La", 0.0392, 0.8045, 0.7208], ["O", 0.5471, 0.3359, 0.5836], ["O", 0.2728, 0.9861, 0.3687], ["Nb", 0.8512, 0.8417, 0.1788], ["O", 0.6888, 0.8793, 0.232], ["O", 0.298, 0.4304, 0.7995], ["O", 0.182, 0.9006, 0.1538], ["Nb", 0.128, 0.3262, 0.4706], ["O", 0.4128, 0.4655, 0.0282], ["O", 0.9448, 0.009, 0.7866], ["O", 0.9891, 0.2406, 0.3929], ["O", 0.489, 0.1943, 0.9573], ["Nb", 0.9113, 0.5006, 0.6853], ["O", 0.3633, 0.6688, 0.1345], ["Nb", 0.7664, 0.7452, 0.544], ["O", 0.1955, 0.9449, 0.7945], ["O", 0.7692, 0.2937, 0.099], ["O", 0.4173, 0.1697, 0.2155], ["O", 0.4006, 0.8889, 0.5956], ["Nb", 0.2902, 0.4987, 0.164], ["O", 0.6111, 0.1122, 0.4181], ["O", 0.1073, 0.1909, 0.5971], ["O", 0.5752, 0.5474, 0.4549], ["O", 0.7701, 0.7386, 0.0419], ["La", 0.5106, 0.8143, 0.754], ["O", 0.5597, 0.4337, 0.8006], ["O", 0.8373, 0.0549, 0.5087], ["La", 0.0937, 0.0112, 0.9736], ["O", 0.8913, 0.9698, 0.077], ["La", 0.9871, 0.3257, 0.1889], ["La", 0.1051, 0.3637, 0.8882], ["O", 0.2401, 0.2248, 0.3972], ["O", 0.1147, 0.4302, 0.3339], ["Nb", 0.9149, 0.6553, 0.9795], ["O", 0.6315, 0.0919, 0.1154], ["O", 0.6297, 0.5479, 0.1762], ["O", 0.3699, 0.7685, 0.3692], ["O", 0.1671, 0.1731, 0.8383], ["O", 0.6482, 0.9846, 0.7259], ["Nb", 0.8012, 0.1369, 0.0448], ["O", 0.9286, 0.6641, 0.5718], ["O", 0.7562, 0.4664, 0.6111], ["O", 0.8505, 0.4488, 0.3167], ["Nb", 0.2093, 0.0898, 0.6974], ["Nb", 0.2578, 0.7748, 0.2368], ["La", 0.5597, 0.3229, 0.1229], ["O", 0.4209, 0.925, 0.1713], ["O", 0.9676, 0.1914, 0.017], ["O", 0.8988, 0.8794, 0.3388], ["O", 0.2161, 0.7094, 0.5939], ["O", 0.4394, 0.5829, 0.663]]}, "structure_after_r2scan": {"lattice_angstrom": [[10.982, 0.004, 0.178], [0.004, 10.889, 0.105], [0.178, 0.105, 11.282]], "sites_fractional": [["O", 0.2911, 0.0901, 0.0506], ["La", 0.5492, 0.7579, 0.0979], ["O", 0.107, 0.1298, 0.2131], ["Nb", 0.282, 0.8343, 0.4954], ["O", 0.1521, 0.9447, 0.5745], ["O", 0.9633, 0.4998, 0.0179], ["O", 0.8183, 0.1128, 0.2814], ["Nb", 0.265, 0.5313, 0.6657], ["La", 0.0034, 0.6159, 0.3691], ["Nb", 0.7181, 0.0031, 0.3674], ["O", 0.0276, 0.7715, 0.9397], ["O", 0.3841, 0.4265, 0.2684], ["O", 0.885, 0.6245, 0.8112], ["La", 0.4418, 0.2686, 0.4242], ["O", 0.2637, 0.4212, 0.5393], ["O", 0.295, 0.6407, 0.8374], ["O", 0.9275, 0.3685, 0.7853], ["Nb", 0.4722, 0.0542, 0.0506], ["O", 0.3774, 0.1285, 0.6738], ["Nb", 0.5897, 0.4979, 0.6319], ["O", 0.1015, 0.5356, 0.7317], ["O", 0.002, 0.4245, 0.5424], ["O", 0.7464, 0.136, 0.8897], ["O", 0.6803, 0.8693, 0.4854], ["O", 0.1627, 0.6368, 0.2199], ["Nb", 0.6866, 0.5233, 0.3308], ["O", 0.1767, 0.3951, 0.0896], ["O", 0.5303, 0.6691, 0.9057], ["Nb", 0.4225, 0.5397, 0.8767], ["O", 0.7651, 0.2002, 0.6678], ["La", 0.036, 0.0166, 0.4042], ["La", 0.5643, 0.2019, 0.7678], ["Nb", 0.2694, 0.0862, 0.2253], ["O", 0.503, 0.9346, 0.9394], ["O", 0.6585, 0.6819, 0.6628], ["O", 0.9337, 0.6954, 0.1703], ["O", 0.1351, 0.792, 0.3797], ["Nb", 0.8147, 0.0345, 0.6915], ["O", 0.6264, 0.3546, 0.3322], ["La", 0.7871, 0.2717, 0.4736], ["O", 0.7784, 0.6628, 0.3959], ["O", 0.8637, 0.864, 0.6318], ["La", 0.0505, 0.7934, 0.7239], ["O", 0.5607, 0.3337, 0.5879], ["O", 0.2685, 0.9753, 0.359], ["Nb", 0.8443, 0.8401, 0.1769], ["O", 0.6818, 0.8755, 0.2383], ["O", 0.3088, 0.4134, 0.786], ["O", 0.1686, 0.9068, 0.1562], ["Nb", 0.1268, 0.3163, 0.4594], ["O", 0.3988, 0.4706, 0.03], ["O", 0.9518, 0.0075, 0.782], ["O", 0.9905, 0.2393, 0.3938], ["O", 0.4897, 0.2076, 0.9633], ["Nb", 0.9251, 0.4956, 0.6837], ["O", 0.358, 0.6714, 0.1405], ["Nb", 0.7721, 0.744, 0.5512], ["O", 0.2089, 0.9356, 0.7975], ["O", 0.7652, 0.2963, 0.0966], ["O", 0.4257, 0.174, 0.2154], ["O", 0.4021, 0.8873, 0.5877], ["Nb", 0.272, 0.5016, 0.1758], ["O", 0.6045, 0.1126, 0.4216], ["O", 0.1295, 0.1888, 0.5848], ["O", 0.5748, 0.5455, 0.4663], ["O", 0.7661, 0.746, 0.0344], ["La", 0.5038, 0.8263, 0.7531], ["O", 0.5595, 0.438, 0.799], ["O", 0.836, 0.056, 0.5069], ["La", 0.097, 0.0088, 0.9761], ["O", 0.8866, 0.973, 0.075], ["La", 0.9793, 0.3234, 0.1874], ["La", 0.1085, 0.3625, 0.892], ["O", 0.2446, 0.2148, 0.3729], ["O", 0.1314, 0.4317, 0.3212], ["Nb", 0.9101, 0.6548, 0.9771], ["O", 0.6336, 0.0818, 0.1081], ["O", 0.6265, 0.5625, 0.186], ["O", 0.3708, 0.7606, 0.3686], ["O", 0.1639, 0.1694, 0.8279], ["O", 0.657, 0.9806, 0.731], ["Nb", 0.7986, 0.14, 0.0371], ["O", 0.9364, 0.661, 0.5717], ["O", 0.7649, 0.47, 0.6158], ["O", 0.8454, 0.4486, 0.3213], ["Nb", 0.2183, 0.08, 0.6971], ["Nb", 0.2578, 0.7899, 0.2376], ["La", 0.5547, 0.3381, 0.125], ["O", 0.4081, 0.9222, 0.1682], ["O", 0.971, 0.1951, 0.0142], ["O", 0.8939, 0.8795, 0.3309], ["O", 0.2234, 0.696, 0.5925], ["O", 0.4379, 0.5897, 0.6688]]}, "run_times": ["r²SCAN and HSE06 on the channel's crystal in our DFT code (4 atoms): 11 s on 16 vCPUs (Intel Xeon).", "melt and quench of the insulator on the channel with PET-MAD, 10 runs (276 atoms): 836 to 1,440 s each on 16 vCPUs (AMD EPYC, Intel Xeon).", "r²SCAN relaxation of the stack in our DFT code, 10 runs (366 atoms): 447 to 1,563 s each on 16 vCPUs (AMD EPYC, Intel Xeon).", "melt, quench and vibrations of the glass with PET-MAD, on its energy's gradient, 6 runs (93 atoms): 2,427 to 3,972 s each on 4 vCPUs (AMD EPYC).", "r²SCAN relaxation of the glass in our DFT code, 6 runs (93 atoms): 276 to 572 s each on 16 vCPUs (AMD EPYC).", "levels of the glass in our DFT code, once with HSE06 and twice with dielectric-dependent PBE0, 6 runs (93 atoms): 228 to 633 s each on 16 vCPUs (AMD EPYC, Intel Xeon)."]}